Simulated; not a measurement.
{"formula": "Cu2ZnO4", "space_group": "I4_1/a", "property": "lattice thermal conductivity", "of": {"temperature_K": 600}, "method": {"name": "the phonons' Boltzmann equation with three-phonon, four-phonon and isotope scattering, and wave-like tunnelling between branches, on forces from r²SCAN", "program": "The DFT code, phono3py 4.13 and FourPhonon 1.3, with our own scripts for the force constants", "known_error": "In our test of r²SCAN near 300 K on 44 crystals that are bonded in three dimensions, it lay typically 13% above single crystals' measured values and 50% above polycrystals', and one in ten was off by a factor of 2."}, "notes": ["The crystal is taken as perfectly ordered, and any mixing of its elements on one kind of site, as in a solid solution, would usually lower the conductivity, and greatly if their masses differ widely.", "The conductivity is a mean over directions, for the perfect lattice as it is at 0 K, whether or not that survives to this temperature.", "The force constants were fitted to the forces in 100 randomly displaced supercells, with Born charges found by perturbation theory with r²SCAN.", "The strongest bonds set the cubic forces' share, which says little of a loosely held atom.", "The carriers' medians are weighted by the heat that each mode carries, and that of the free path needn't be the product of the other two. These medians follow whichever modes still carry the heat, so more scattering can raise them.", "Branches are counted from the lowest at each wavevector.", "The phonons' mesh has 490 wavevectors, and a listed mode's share of the heat is that of all its equivalent wavevectors together. The modes nearest Γ also stand for the longer waves that the mesh misses, so their shares, and those of the lowest frequencies, depend on the mesh.", "Tunnelling between branches is in the conductivity, and is left out of the shares of the heat and of the medians.", "Wavevectors q are in the reciprocal axes of the conventional cell.", "The remaining notes are on the crystal's structure and ground state.", "The gap of an oxide of Zn, Cd, In or tetravalent Sn in r²SCAN is often half the real one."], "structure": {"origin_choice": 2, "cell": {"a": 5.924, "c": 8.123}, "sites": [["Cu", "8c", 0, 0, 0], ["Zn", "4b", 0, 0.25, 0.625], ["O", "16f", 0.0654, 0.0016, 0.2213]], "relaxed_in": "r²SCAN", "starting_structure": "a calculated one from the Materials Project"}, "values": {"conductivity_W_per_m_K": 4.5, "conductivity_by_axis_W_per_m_K": {"a": 4.1, "b": 4.1, "c": 5.2}, "isotopically_pure_conductivity_W_per_m_K": 4.5, "conductivity_in_100_nm_grains_W_per_m_K": 3.4, "conductivity_by_axis_within_one_100_nm_grain_W_per_m_K": {"a": 3.1, "b": 3.1, "c": 4.1}, "frequency_below_which_heat_is_carried_in_100_nm_grains_cm-1": {"50%": 78, "90%": 242}, "percent_of_heat_by_the_lowest_three_branches_in_100_nm_grains": 72, "lattice_thermal_diffusivity_mm2_per_s": 1.2, "isochoric_heat_capacity_MJ_per_m3_K": 3.77, "heat_carriers": {"median_free_path_nm": 23, "median_speed_km_per_s": 3.0, "median_lifetime_ps": 5.6, "percent_of_heat_capacity_that_carries_half_the_heat": 0.62}, "frequency_below_which_heat_is_carried_cm-1": {"50%": 64, "90%": 198}, "percent_of_heat_by_frequency_cm-1": {"0 to 50": 34, "50 to 100": 41, "100 to 150": 9, "150 to 200": 6, "200 to 250": 2, "250 to 300": 1, "300 to 350": 1, "over 350": 5}, "percent_of_heat_by_branch": {"1": 25, "2": 32, "3": 23, "4": 1, "5": 2, "6": 2, "7 to 42": 16}, "modes_that_carry_the_most_heat": [{"branch": 3, "at": "q = (1/7, 0, 0)", "equivalent_wavevectors": 4, "frequency_cm-1": 47, "speed_km_per_s": 5.7, "lifetime_ps": 18, "percent_of_heat": 6.3}, {"branch": 2, "at": "q = (1/7, 0, 0)", "equivalent_wavevectors": 4, "frequency_cm-1": 28, "speed_km_per_s": 3.5, "lifetime_ps": 39, "percent_of_heat": 5.3}, {"branch": 3, "at": "q = (1/7, 0, 1/5)", "equivalent_wavevectors": 8, "frequency_cm-1": 77, "speed_km_per_s": 6.4, "lifetime_ps": 5.7, "percent_of_heat": 4.5}, {"branch": 2, "at": "q = (1/7, 0, 1/5)", "equivalent_wavevectors": 8, "frequency_cm-1": 34, "speed_km_per_s": 3.1, "lifetime_ps": 16, "percent_of_heat": 3.0}, {"branch": 2, "at": "q = (1/7, 1/7, 1/5)", "equivalent_wavevectors": 8, "frequency_cm-1": 43, "speed_km_per_s": 3.1, "lifetime_ps": 17, "percent_of_heat": 2.9}, {"branch": 3, "at": "q = (1/7, 1/7, 1/5)", "equivalent_wavevectors": 8, "frequency_cm-1": 89, "speed_km_per_s": 5.9, "lifetime_ps": 4.8, "percent_of_heat": 2.9}, {"branch": 1, "at": "q = (1/7, 1/7, 0)", "equivalent_wavevectors": 4, "frequency_cm-1": 32, "speed_km_per_s": 2.8, "lifetime_ps": 38, "percent_of_heat": 2.9}, {"branch": 2, "at": "q = (0, 0, 1/5)", "equivalent_wavevectors": 2, "frequency_cm-1": 29, "speed_km_per_s": 3.5, "lifetime_ps": 40, "percent_of_heat": 2.8}], "heat_capacity_weighted_anharmonic_linewidth_percent_of_frequency": 3.1, "cubic_forces_at_classical_thermal_displacements_percent_of_harmonic": 23, "four_phonon_percent_of_heat_carrying_phonons_scattering": 12, "tunnelling_percent_of_conductivity": 13}, "ground_state": {"method": "r²SCAN", "program": "dft", "energy_above_hull_meV_per_atom": 79, "magnetic_order": "none"}, "notes_on_the_results": {"notes": ["The conductivity would be 14% higher without four-phonon scattering, and 1% lower in the relaxation-time approximation.", "Our own correction for the longest sound waves, which phono3py's mesh samples poorly, gives 14% of the conductivity.", "The grains' walls are taken to scatter every phonon. The conductivity in grains includes 0.59 W/(m K) of tunnelling, which was calculated again with the walls' scattering added to the modes' widths. The values by axis within one grain include tunnelling.", "Tunnelling isn't calculated again for the mean values without four-phonon scattering and with one isotope of each element, but is held at 0.59 W/(m K).", "By the fitted force constants, the lowest optical mode at Γ is 136 cm⁻¹, with 41% of its kinetic energy on Cu, 35% on Zn and 23% on O; and the lowest mode of the waves that double the cell, at q = (1/2, 0, 1/2), is 76 cm⁻¹, moving the atoms mostly perpendicular to c, with 48% of its kinetic energy on Cu, 28% on O and 24% on Zn. A mode can be low because its atoms are heavy, so these shares needn't show which atom is held most loosely.", "A separate calculation of its harmonic spectrum, by frozen waves, found no imaginary mode at its own wavevectors.", "The remaining notes are on the crystal's structure and ground state.", "The crystal lies 79 meV per atom above another structure of this formula, one from the Materials Project in space group Fd-3m."]}, "run_times": {"this_property": ["Drawing of randomly displaced supercells: 3 s on 4 vCPUs (AMD EPYC).", "r²SCAN single point, 104 runs: from 12 s (42 atoms, 45 k-points) to 3.6 min (70 atoms, 72 k-points) on 16 vCPUs, summing to 67 min.", "r²SCAN DFPT permittivity and Born charges with their ground state (14 atoms, 7×7×7 k-mesh, further k-points of its own for the field's response): 16 s on 16 vCPUs (AMD EPYC).", "phono3py and FourPhonon, phonon Boltzmann transport with three-phonon scattering and randomly sampled four-phonon processes, after a fit of force constants to given forces (14 atoms, 490 three-phonon q-points): 4.3 min on 16 vCPUs (AMD EPYC).", "Together these used 19 vCPU-hours."]}}